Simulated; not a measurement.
{"formula": "Ni3AuN", "space_group": "Pm-3m", "property": "magnetic moments under pressure", "method": {"name": "r²SCAN, from cells of slightly less and more volume with the shape and atoms relaxed, at 0 K", "program": "dft", "known_error": "In our tests of r²SCAN on three strongly magnetic metals, the net moment's fall with pressure was within 12% of the measured one in two of them, but three times too small in YFe₂, and in 29 crystals whose d ln m/d ln V was 1 or more, another meta-GGA found no magnetic order in half, and typically differed by a factor of two in the rest."}, "notes": ["The values leave out spin–orbit coupling."], "caution": "The crystal's structure or ground state is in some doubt; see the notes after the results.", "values": {"log_moment_slope_with_log_volume": 3.52, "hydrostatic_bulk_modulus_GPa": 222}, "structure": {"cell": {"a": 3.801}, "sites": [["Ni", "3c", 0, 0.5, 0.5], ["Au", "1a", 0, 0, 0], ["N", "1b", 0.5, 0.5, 0.5]], "relaxed_in": "r²SCAN", "starting_structure": "a calculated one, made by putting other elements into a structure from the Materials Project or the Crystallography Open Database and relaxing it with the learned potential PET-OMat"}, "ground_state": {"method": "r²SCAN", "program": "dft", "energy_above_hull_meV_per_atom": 0, "magnetic_order": "ferromagnetic"}, "notes_on_the_results": {"notes": ["With 2% less and more volume (steps of 0.02 in ln V), and the shape and atoms relaxed, in the same magnetic order, the pressure changes by +4.66 and −4.23 GPa, which is a bulk modulus of 222 GPa.", "The integral of the spin density's size, which is 0.19 μB per atom, changes by −7.58% when squeezed and by +6.48% when stretched, so d ln m/d ln V is 3.52. The net moment changes by −0.062 and +0.052 μB per formula unit.", "The remaining notes are on the crystal's structure and ground state.", "DFT often gives a metal weak moments that the real one lacks, so this one's may not be real."]}, "run_times": {"this_property": ["r²SCAN relaxation in a fixed cell, 3 runs (5 atoms, 1,458 k-points, spin-polarised, 1 step): 16 s each on 4 vCPUs (AMD EPYC), summing to 48 s."]}}